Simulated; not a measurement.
{"formula": "TaMnSi", "space_group": "Amm2", "property": "Bader charges", "method": {"name": "r²SCAN, with Bader's analysis of the density", "program": "our DFT code", "known_error": "In our tests on over 100 crystals, our DFT code's and VASP's mean charges of an element differed by 0.01 e in the median, and by about 0.3 e at most, in perchlorates, where our DFT code's match a calculation with all the electrons."}, "notes": ["Sites are numbered by element in the order of the structure's list, and are given only where an element's atoms differ by 0.05 e or more.", "A Bader charge is not an oxidation state: in a salt it's usually smaller, and in an alloy it also counts how the atoms share the space.", "Our own script averages the atoms' charges, and gives any maximum of the density on a bond between two like atoms of a non-metal or metalloid to those atoms.", "Electrons between the atoms, as in an electride, count as an atom's unless the density has a maximum there.", "The values leave out spin–orbit coupling.", "The remaining notes are on the crystal's structure and ground state.", "A non-collinear magnetic order, of which none was calculated, may be lower.", "r²SCAN can give a metal moments that are too large, or that the real one lacks, and can choose the wrong order."], "caution": "The crystal's structure or ground state is in some doubt; see the notes after the results.", "structure": {"cell": {"a": 3.516, "b": 11.162, "c": 6.441}, "sites": [["Ta", "2a", 0, 0, 0], ["Ta", "4d", 0, 0.2049, 0.3804], ["Mn", "2b", 0.5, 0, 0.3368], ["Mn", "4e", 0.5, 0.1253, 0.7103], ["Si", "2a", 0, 0, 0.5883], ["Si", "4e", 0.5, 0.1669, 0.0848]], "relaxed_in": "r²SCAN", "starting_structure": "a calculated one from the Materials Project"}, "values": {"mean_charges_e": {"Ta": 1.05, "Mn": 0.13, "Si": -1.18}, "charges_of_unlike_sites_e": {"Si1": -0.97, "Si2": -1.28}, "mean_basin_volumes_Å3": {"Ta": 14.4, "Mn": 11.7, "Si": 15.9}}, "ground_state": {"method": "r²SCAN", "program": "our DFT code", "energy_above_hull_meV_per_atom": 24, "magnetic_order": "antiferromagnetic"}, "notes_on_the_results": {"notes": ["The remaining notes are on the crystal's structure and ground state.", "The crystal's structure is within 0.1 Å of space group P-62m.", "The crystal's relaxation began in space group Ima2 with 18 atoms in the primitive cell, and ended within 0.03 Å of the higher symmetry of space group Amm2.", "The crystal lies 24 meV per atom above another structure of this formula, one built by analogy with a form of TaFeSi, in space group Pnma."]}, "run_times": {"this_property": ["Our DFT code, r²SCAN single point with Bader charges (36 atoms, 200 k-points, spin-polarised): 2.8 min on 16 vCPUs (AMD EPYC)."]}}